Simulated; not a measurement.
{"formula": "Li7USe6", "space_group": "R3", "property": "altermagnetism and spin splitting", "method": {"name": "r²SCAN", "program": "dft", "known_error": "Its classing of a given order agreed with a second analysis for all 137 antiferromagnets in our tests, so it is as sure as the calculated order and structure."}, "notes": ["The values leave out spin–orbit coupling.", "The remaining notes are on the crystal's structure and ground state.", "A partly filled 5f shell has several states in r²SCAN, and a calculation can end in one that is up to 0.1 eV per atom above the lowest, with another gap and another ranking of the magnetic orders.", "The moments on uranium are the spins alone, without the orbital moment, which opposes the spin and is usually as large or larger. The real moments on uranium, and their order, may be quite different, or they may vanish.", "r²SCAN puts the filled 5f levels of uranium too high and the empty ones too low, so the real gap may be much wider than r²SCAN's.", "With spin–orbit coupling a gap in r²SCAN is usually too narrow, so it needn't be nearer the real one than the gap without.", "r²SCAN can choose the wrong magnetic order, or give one to a crystal that really has none."], "caution": "The crystal's structure or ground state is in some doubt; see the notes after the results.", "structure": {"cell": {"a": 7.283, "c": 19.572}, "sites": [["Li", "3a", 0, 0, 0], ["Li", "9b", 0.004, 0.7051, 0.5532], ["Li", "9b", 0.0072, 0.3638, 0.4567], ["U", "3a", 0, 0, 0.3383], ["Se", "9b", 0.0288, 0.6746, 0.0861], ["Se", "9b", 0.0357, 0.3415, 0.9238]], "relaxed_in": "r²SCAN", "starting_structure": "a calculated one from the Alexandria database"}, "values": {"is_altermagnet": false, "largest_spin_moment_within_a_sphere_μB": 1.32}, "ground_state": {"method": "r²SCAN", "program": "dft", "energy_above_hull_meV_per_atom": 21, "magnetic_order": "antiferromagnetic"}, "notes_on_the_results": {"notes": ["In the calculated order, spins are parallel out to 7.28 Å, and opposed in all of the U–U pairs at 7.76 Å and in all at 10.64 Å. The real crystal's pattern can be another.", "It isn't an altermagnet, since a translation takes one spin's atoms to the other's, which makes the two spins' bands the same at every k-point. None of the orders that were searched is one.", "The remaining notes are on the crystal's structure and ground state.", "The ground state's band edges weren't searched for again with spin–orbit coupling, so its gap with that may be too wide."]}}